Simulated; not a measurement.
{"film": "amorphous InGaZnO₄", "defect": "one added H", "method": "Plane-wave PAW DFT in VASP 6.6.1, with the potentials In_d, Ga_d_GW, Zn, O and H, at 450 eV, in a periodic amorphous cell of about 72 metal atoms, made self-consistent at the one k-point (¼, ¼, ¼). Each run begins with a rough one in PBEsol, which in a charged cell gives a BRMIX warning, as it starts from neutral atoms. Every run is a single point at a structure that r²SCAN relaxed in our DFT code, in a cell that a learned potential had quenched. A defect's structure is a minimum from a search about one site. It needn't be the lowest there, nor its charge the stable one. The cell has one defect for about 100 O, and a uniform background cancels any charge. Its O are matched to the perfect film's by the least movement, which also names any vacant site, and a distance from the defect is from the nearest of that site and its H. r²SCAN and LAK are meta-GGAs, and HSE06 is a screened hybrid. A shift is a core electron's binding energy, as XPS sees it, less its element's mean in the perfect cell. An initial-state shift has no hole, and is that of the depth of r²SCAN's 1s level, for the metals too. A shift with the hole comes from the cost in total energy of taking an electron from one atom's O 1s, In 3d, Ga 2p or Zn 2p shell and out of the cell, while the valence electrons relax, without spin, and the atoms and the other core electrons are held. That cost less the 1s level's depth is set against its mean over eight O, or two atoms of that metal, drawn at random from the perfect cell, and the difference is added to the initial-state shift. A defect's cell is aligned with the perfect one on the levels of the half of the atoms that lie furthest from the defect. The atoms described are any hydroxyl's O, the nearest metal to any H on metal and, where electrons are trapped, the nearby metal or pair of metals whose spheres gain most s electrons in r²SCAN. Beside an H, those must also match the metals that hold the electrons in our DFT code. If that leaves no O or no metal, the most changed one is added, which is that within 4 Å whose 1s level the defect moves most, up or down. In, Ga and Zn count as bonded to O within 2.65, 2.35 and 2.5 Å, and to H within 2.45, 2.2 and 2.25, and H to O within 1.3.", "film's_making": "The film is modelled by 8 cubic, periodic and stoichiometric cells of 168 atoms, with no surface and no hydrogen of their own. A learned potential cooled each from a melt, at 10 K/ps from 1,900 to 700 K, at no pressure. r²SCAN relaxed the cells to zero pressure, though a cube keeps a shear stress of about 1 GPa, and aged them: it put a vacancy (neutral, and +2) or a proton at each O, or a hydride beside each metal atom, relaxed, undid that and relaxed again, and kept any form that was over 0.04 eV lower with no O–O or metal–metal bond. A wider search can still find lower ones. A sputtered or ALD film isn't made so, and its structure may differ.", "known_errors": "An initial-state shift can have the wrong sign beside a defect: in our first 450 or so defects, r²SCAN's hole added 0.4 to 1.0 eV at a hydroxyl, and took 0.3 to 1.0 eV from a metal with trapped electrons, 0.2 ± 0.1 from a hydride's metal and 0.1 ± 0.2 from an O beside a vacancy. Beside a charged defect that was alone, with no free carriers, the shifts would be roughly 0.2 eV higher for each positive charge and lower for each negative one, which can be 100% of them, and that isn't added. The few drawn atoms leave the zero of the shifts with a hole unsure by about 0.04 eV, or 8% of a shift of 0.5 eV. In five defects' cells, a cutoff of 600 eV or four k-points moved r²SCAN's shifts by at most 0.01 eV, or 2% of their mean size. Between gases, such shifts were within about 5% of those of PySCF with all electrons, though each metal had only two or three gases. No larger cell was tried, and no second code has repeated a film.", "lab_check": "Against hydroxyls' measured O 1s shifts in eight crystalline hydroxides and oxyhydroxides, r²SCAN's were 14% (0.16 eV) off on average, mostly too small, which passes our bar of 25%. LAK's and HSE06's were 12% off. In amorphous InGaZnO₄, ZnGa₂O₄ and ZnAl₂O₄, seven separations of O 1s from a metal's line, less the same in that metal's own oxide, were 92% (0.23 eV) off in r²SCAN, which misses that bar, though the sources themselves scatter by 0.1 to 0.3 eV. The shifts of metal–metal bonds in GaSe and InSe had the right sign and were 33% too small, but are too few for a test. No shift at a vacancy or a hydride was checked.", "series": "XPS shifts: added H atoms in amorphous InGaZnO₄", "cell": {"name": "cell 2, site 89, from a later search", "atoms_with_no_defect": "In24 Ga24 Zn24 O96", "side_Å": 12.93, "film's_density_g/cm³": 5.84}, "charge": "−1", "hydrogen_is": "H on metal", "atoms_within_4_Å_of_the_defect_or_described_below,_by_their_numbers_in_this_cell,_xyz_in_Å": "H 168: 0.00 0.00 0.00; Zn 62: -0.66 1.14 0.95; In 14: 1.52 -1.09 -0.31; Zn 52: -1.59 -1.61 -0.99; O 160: -1.44 -0.12 -2.28; O 84: -2.63 -0.87 0.39; O 152: 1.50 -0.23 -2.36; O 146: 0.66 2.54 1.21; O 72: 0.04 -2.80 -0.70; O 118: -0.95 0.01 2.74; O 116: 1.48 -1.83 1.74; O 157: 2.92 0.35 0.20; O 89: -2.39 1.87 1.24; O 102: -1.51 2.87 -1.13; Ga 35: -2.38 -1.20 2.23; Ga 31: -2.29 1.50 -2.15; In 13: 2.57 1.72 1.71; Ga 46: 0.76 1.07 -3.38; In 18: 0.82 -0.90 3.45; O 95: -1.28 -2.77 2.11; Ga 44: -0.29 -3.72 0.91; Ga 40: -3.80 0.66 0.72", "about_this_form": ["This form came from a search for H on metal, which usually isn't the lowest at this charge: in r²SCAN a hydroxyl beside a metal–metal bond is often lower."], "atoms": [{"line": "O 1s of atom 84", "is": "the most changed O within 4 Å", "neighbours_(and_how_many_O_each_metal_has)": "Zn at 1.88 Å (4 O), Ga at 1.89 Å (5 O), Ga at 1.96 Å (5 O)", "from_the_defect_Å": 2.8, "in_the_perfect_film": "Zn at 1.89 Å (4 O), Zn at 1.94 Å (4 O), Ga at 2.01 Å (5 O), In at 2.34 Å (6 O)", "moved_from_there_Å": 1.84, "initial-state_shift_in_r²SCAN_eV": -0.61, "of_which_the_change_from_the_perfect_film_eV": -0.83, "shift_with_the_hole_eV": {"r²SCAN": -0.37, "LAK": -0.38, "HSE06": -0.41}}, {"line": "Zn 2p of atom 62", "is": "the nearest metal to an H on metal", "neighbours": "O at 1.90, 1.94 and 2.14 Å; H at 1.62 Å; nearest metal Ga at 3.05 Å", "from_the_defect_Å": 1.62, "in_the_perfect_film": "O at 1.87, 1.93, 1.94 and 2.19 Å; nearest metal Ga at 2.87 Å", "moved_from_there_Å": 0.09, "initial-state_shift_in_r²SCAN_eV": 0.4, "of_which_the_change_from_the_perfect_film_eV": 0.14, "shift_with_the_hole_eV": {"r²SCAN": -0.03, "LAK": -0.05, "HSE06": -0.05}}], "other_atoms_within_4_Å": {"columns": "the atom (and its neighbours), its distance from the defect in Å, its initial-state shift in r²SCAN, and the change in that from the perfect film, in eV", "rows": ["In 14 (5 O and 1 H, was 6 O) 1.90 -0.04 -0.07", "Zn 52 (4 O) 2.47 0.07 -0.38", "O 160 (InGaZn, was InGa2Zn) 2.70 -0.17 -0.35", "O 152 (In2Ga) 2.80 -0.35 0.05", "O 146 (InZn3) 2.89 -0.17 -0.10", "O 72 (In2GaZn) 2.89 0.49 0.05", "O 118 (In2GaZn) 2.90 0.65 0.05", "O 116 (In2Zn) 2.93 -0.48 -0.06", "O 157 (In3) 2.95 -0.32 -0.21", "O 89 (Ga2Zn) 3.28 -0.62 -0.40", "O 102 (Ga3) 3.43 0.17 -0.33", "Ga 35 (5 O) 3.47 -0.31 -0.43", "Ga 31 (5 O, was 4 O) 3.48 -0.08 -0.13", "In 13 (6 O) 3.53 -0.02 -0.03", "Ga 46 (4 O, was 5 O) 3.63 0.04 -0.07", "In 18 (5 O) 3.66 0.11 0.08", "O 95 (Ga2Zn) 3.71 -0.25 -0.29", "Ga 44 (4 O) 3.84 -0.05 0.00", "Ga 40 (5 O, was 4 O) 3.92 -0.25 -0.18"]}, "initial-state_shifts_in_r²SCAN_of_the_cell's_96_O": {"mean_change_from_the_perfect_film_of_the_11_within_4_Å_eV": -0.22, "greatest_eV": {"here": 0.66, "at_the_same_sites_in_the_perfect_film": 0.64}, "number_over_+0.8_eV": {"here": 0, "at_the_same_sites_in_the_perfect_film": 0}}, "rough_addition_to_the_shifts_beside_the_defect_if_it_were_alone,_with_no_background_or_free_carriers,_as_a_point_charge_in_the_film's_calculated_static_permittivity_eV": -0.2, "mean_seconds_for_one_hole_on_16_vCPUs,_with_the_last_two_starting_from_r²SCAN's_orbitals": {"the start in PBEsol": 218, "r²SCAN": 342, "LAK": 377, "HSE06": 2191}, "run_times": ["r²SCAN ground state, with core levels and field gradients, in VASP, 2 runs (168 to 169 atoms): 500 to 1,333 s each on 16 vCPUs (AMD EPYC, Intel Xeon).", "single points with a core hole in r²SCAN, then LAK, then HSE06, in VASP, 2 runs (169 atoms): 2,842 to 3,416 s each on 16 vCPUs (Intel Xeon).", "LAK ground state, with core levels and field gradients, in VASP (169 atoms): 892 s on 16 vCPUs (Intel Xeon).", "HSE06 ground state, with core levels and field gradients, in VASP (169 atoms): 2,223 s on 16 vCPUs (Intel Xeon)."]}